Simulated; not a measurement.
{"formula": "Rb3ScTa2O8", "space_group": "P-3m1", "property": "relaxed structure and formation energy", "method": {"name": "r²SCAN", "program": "dft", "known_error": "On oxides and halides in our tests, it missed measured formation enthalpies by 0.07 eV per atom and volumes by 1% on average. Its competing phases and elements may have used any of our builds. Put on one zero, their energies agreed within 0.13 meV per atom in nine of ten, but about one magnetic run in fifty ended in another state."}, "notes": ["A learned potential took the relaxation's first steps, and DFT finished it. No distortion of lower symmetry was looked for, except any that an order of spins or orbitals brings, so the crystal may be unstable against one.", "The values with spin–orbit coupling rest on a further run, with no atom moved. All the others leave it out.", "The hull is built from a list of measured and predicted phases of these elements, in the same method. Most of those were relaxed by a learned potential and then loosely by DFT, which in a few left the potential's cell as it was.", "In our tests the cohesive energies of 22 transition metals missed by 0.4 eV per atom on average, and a compound carries its elements' errors in proportion.", "A label such as Rb1 counts that element's sites, in the structure's order.", "The formation energy is relative to bcc Rb, hcp Sc (ferromagnetic in r²SCAN, unlike the real metal; the moments lower that metal by about 40 meV per Sc atom), bcc Ta and O₂ molecules.", "Our list of phases has no other structure of this formula, so none was compared.", "In a wide-gap oxide of Ti, V, Nb, Ta, Mo or W, the gap in r²SCAN is typically 0 to 15% below the measured edge of absorption, by our tests."], "structure": {"cell": {"a": 6.037, "c": 7.853}, "sites": [["Rb", "1a", 0, 0, 0], ["Rb", "2d", "1/3", "2/3", 0.3071], ["Sc", "1b", 0, 0, 0.5], ["Ta", "2d", "1/3", "2/3", 0.74], ["O", "2d", "1/3", "2/3", 0.969], ["O", "6i", 0.1653, 0.8347, 0.6582]], "relaxed_in": "r²SCAN", "before_relaxation": {"source": "a calculated one from the Alexandria database", "space_group": "P-3m1", "cell": {"a": 6.114, "c": 8.011}, "sites": [["Rb", "1a", 0, 0, 0], ["Rb", "2d", "1/3", "2/3", 0.2972], ["Sc", "1b", 0, 0, 0.5], ["Ta", "2d", "1/3", "2/3", 0.7342], ["O", "2d", "1/3", "2/3", 0.9613], ["O", "6i", 0.1652, 0.8348, 0.6557]]}}, "values": {"formation_energy_eV_per_atom": -2.868, "energy_above_hull_meV_per_atom": 48, "cohesive_energy_eV_per_atom": 6.08, "band_gap_eV": 4.71, "gap_is_direct": false, "least_direct_gap_eV": 4.83, "density_g_per_cm3": 5.3, "volume_Å3_per_atom": 17.7, "magnetic_order": "none", "formation_energy_with_spin_orbit_eV_per_atom": -2.867, "band_gap_with_spin_orbit_eV": 4.67, "least_direct_gap_with_spin_orbit_eV": 4.76, "dimensions_of_bonding": 3, "is_polar": false, "nearest_neighbours_Å": {"Ta–O": 1.8, "Sc–O": 2.13, "Rb–O": 2.65}, "neighbours": {"Rb1": "12 O (6 at 3.19 and 6 at 3.49 Å)", "Rb2": "10 O (1 at 2.65, 6 at 3.03 and 3 at 3.27 Å)", "Sc": "6 O at 2.13 Å [ScO₆ octahedron]", "Ta": "4 O (1 at 1.80 and 3 at 1.87 Å) [TaO₄ tetrahedron]", "O1": "1 Ta at 1.80 Å and 4 Rb (1 at 2.65 and 3 at 3.49 Å)", "O2": "1 Ta at 1.87 Å, 1 Sc at 2.13 Å (Ta–O–Sc 164°) and 4 Rb (2 at 3.03, 1 at 3.19 and 1 at 3.27 Å)"}, "shortest_distances_of_other_pairs_Å": {"Rb–Ta": 3.4, "Rb–Sc": 3.8, "Sc–Ta": 3.96}, "lowest_mixture_of_other_formulas": [{"formula": "Rb8Ta6O19", "space_group": "I4/m", "share_of_atoms": 0.707, "formation_energy_eV_per_atom": -2.759, "structure_is_from": "the Materials Project"}, {"formula": "Sc2O3", "space_group": "Ia-3", "share_of_atoms": 0.179, "formation_energy_eV_per_atom": -3.857, "structure_is_from": "the Materials Project"}, {"formula": "Rb3TaO4", "space_group": "Pnma", "share_of_atoms": 0.114, "formation_energy_eV_per_atom": -2.416, "structure_is_from": "Alexandria"}], "energy_above_that_mixture_meV_per_atom": 48}, "notes_on_the_results": {"notes": ["Through its 6 O, Sc shares corners with 6 Ta. Through its 4 O, Ta shares corners with 3 Sc. That count leaves out Rb.", "No moments survive from a start with parallel spins.", "The band gap is indirect, from M to Γ. The least direct gap lies at a point near k = (0.03, 0, 0.06). Here k is in the reciprocal axes of the conventional cell."]}, "run_times": {"relaxation_and_ground_state": ["The learned potential PET-MAD, first guess at the structure, which DFT may not use (14 atoms): 16 s on 4 vCPUs (AMD EPYC).", "r²SCAN single point, 3 runs (14 atoms): from 8 s (36 k-points) to 15 s (144 k-points) on 4 vCPUs (Intel Xeon), summing to 35 s.", "r²SCAN relaxation (14 atoms, 36 k-points, 6 steps): 16 s on 4 vCPUs (Intel Xeon).", "r²SCAN single point with band energies, 3 runs (14 atoms, 36 k-points): from 9 s (bands at 6 k-points) to 16 s (bands at 38 k-points) on 4 vCPUs (Intel Xeon), summing to 35 s.", "r²SCAN+SOC single point with band energies (14 atoms, 36 k-points, bands at 11 k-points): 9 s on 16 vCPUs (Intel Xeon).", "Together these used 9.2 vCPU-minutes."]}}